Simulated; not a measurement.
{"film": "amorphous In–Zn oxide (In:Zn = 1:1)", "defect": "one added H", "method": "Plane-wave PAW DFT in VASP 6.6.1, with the potentials In_d, Ga_d_GW, Zn, O and H, at 450 eV, in a periodic amorphous cell of about 72 metal atoms, made self-consistent at the one k-point (¼, ¼, ¼). Each run begins with a rough one in PBEsol, which in a charged cell gives a BRMIX warning, as it starts from neutral atoms. Every run is a single point at a structure that r²SCAN relaxed in our DFT code, in a cell that a learned potential had quenched. A defect's structure is a minimum from a search about one site. It needn't be the lowest there, nor its charge the stable one. The cell has one defect for about 100 O, and a uniform background cancels any charge. Its O are matched to the perfect film's by the least movement, which also names any vacant site, and a distance from the defect is from the nearest of that site and its H. The O K edge is the absorption of X-rays by one O's 1s electron, in the dipole approximation, as the mean of three polarisations. The cell is made self-consistent, without spin, with a whole 1s electron or half of one taken from that O and from the cell, in the meta-GGA r²SCAN or LAK. With that density held, the empty levels are found at four special k-points. A line's energy is its level, plus the cost in total energy of the whole hole in the same functional, plus one constant for each method, which puts crystalline ZnO's highest peak at 537.6 eV, the median of seven published spectra, which span 1.1 eV. Lines are Gaussians, 1 eV wide at half height, and there are no vibrations or excitations of a second electron. Everything is for 528 to 548 eV. The edge is where the cross-section first reaches 0.25 Mb, the mean energy is weighted by it, and a peak is a maximum that stands out by 3% of the highest. An initial-state shift is the depth of r²SCAN's 1s level with no hole, less the mean in the perfect cell. For that, the levels of the half of the atoms that lie furthest from the defect are aligned with the perfect cell's. The O is the hydroxyl's, or at a vacancy the one within 4 Å whose level the vacancy changes most, up or down. It's compared with the O at the same site of the perfect film. A film's spectrum would be the mean over all its O. The initial-state shifts aren't corrected for the charged defect's periodic images or background. In, Ga and Zn count as bonded to O within 2.65, 2.35 and 2.5 Å, and to H within 2.45, 2.2 and 2.25, and H to O within 1.3.", "film's_making": "The film is modelled by 7 cubic, periodic and stoichiometric cells of 162 atoms, with no surface and no hydrogen of their own. A learned potential cooled each from a melt, at 10 K/ps from 1,900 to 700 K, at no pressure. 5 more of this film's cells were dropped for beginning to crystallise. r²SCAN relaxed the cells to zero pressure, though a cube keeps a shear stress of about 1 GPa, and aged them: it put a vacancy (neutral, and +2) or a proton at each O, or a hydride beside each metal atom, relaxed, undid that and relaxed again, and kept any form that was over 0.04 eV lower with no O–O or metal–metal bond. A wider search can still find lower ones. A sputtered or ALD film isn't made so, and its structure may differ.", "known_errors": "At three sites in r²SCAN with a whole hole, a 3×3×3 mesh in place of the four k-points changed the cross-section by 1% on average, and moved the edge and peaks by at most 0.1 eV, though a faint peak can come or go. No larger cell was tried, and no second code has repeated a spectrum.", "lab_check": "Six measured peaks of crystalline β-Ga₂O₃, In₂O₃ and Mg(OH)₂ were compared with our nearest ones. On the scale that we had fixed beforehand, from the highest peaks of ZnO and MgO, r²SCAN's with a whole hole were 1.0 eV off on average, or 30% of the peaks' spacing, which misses our bar of 15%. That matched different peaks of MgO, so after seeing the spectra we set the scale here on ZnO alone. On it the miss is 0.5 eV (15%) with a whole hole in either functional, which is no fresh test. Half a hole does as well on the oxides, but gives no separate first peak in the hydroxide. The heights weren't checked, and we found no measured spectrum of a film like these or of a defect.", "series": "O K edges: added H atoms in amorphous In–Zn oxide (In:Zn = 1:1)", "cell": {"name": "cell 2, site 93", "atoms_with_no_defect": "In36 Zn36 O90", "side_Å": 12.77, "film's_density_g/cm³": 6.32}, "charge": "+1", "hydrogen_is": "a hydroxyl", "atoms_within_4_Å_of_the_defect_or_described_below,_by_their_numbers_in_this_cell,_xyz_in_Å": "H 162: 0.00 0.00 0.00; O 121: -0.79 0.49 -0.28; O 86: 2.18 -1.03 -0.61; Zn 37: -2.00 0.59 1.37; Zn 50: -1.53 -0.40 -1.97; O 128: -0.80 -2.15 -1.41; In 13: 2.45 1.00 -0.77; O 136: 2.09 1.47 1.29; O 97: 0.20 -2.21 1.84; O 139: -0.62 0.73 2.73; In 10: -0.87 2.55 -1.18; In 11: -1.46 -2.63 0.76; Zn 66: 0.43 2.28 2.16; O 161: 1.22 2.41 -1.78; O 93: -2.81 -1.14 1.18; In 25: 1.20 -2.70 -1.54; O 107: -0.75 3.14 0.86; Zn 56: 0.35 -0.95 3.27; O 158: -0.98 1.18 -3.10; O 156: -3.00 2.24 -1.24", "O": "atom 121", "is": "a hydroxyl's O", "neighbours_(and_how_many_O_each_metal_has)": "Zn at 2.04 Å (4 O), Zn at 2.05 Å (4 O), In at 2.24 Å (6 O); H at 0.970 Å", "from_the_defect_Å": 0.97, "in_the_perfect_film": "Zn at 2.00 Å (4 O), Zn at 2.06 Å (4 O), In at 2.16 Å (6 O), In at 2.32 Å (5 O)", "moved_from_there_Å": 0.42, "initial-state_shift_in_r²SCAN_eV": 1.16, "of_which_the_change_from_the_perfect_film_eV": 1.24, "absorption_in_the_perfect_film": {"cross-section_in_Mb_at_every_0.5_eV_from_528_eV": {"r²SCAN, whole hole": "0.00 0.00 0.00 0.00 0.02 0.06 0.14 0.26 0.44 0.62 0.75 0.93 0.93 0.67 0.60 0.72 0.94 1.06 0.91 0.77 0.68 0.60 0.55 0.55 0.59 0.57 0.49 0.45 0.43 0.37 0.32 0.27 0.24 0.26 0.29 0.28 0.28 0.32 0.36 0.38 0.39", "r²SCAN, half a hole": "0.00 0.00 0.00 0.02 0.06 0.13 0.21 0.32 0.47 0.57 0.74 0.99 0.92 0.67 0.63 0.82 1.13 1.22 1.09 0.98 0.88 0.76 0.70 0.74 0.78 0.71 0.65 0.62 0.54 0.46 0.38 0.31 0.32 0.34 0.32 0.32 0.34 0.39 0.42 0.43 0.43", "LAK, whole hole": "0.00 0.00 0.00 0.00 0.02 0.07 0.15 0.27 0.46 0.63 0.74 0.90 0.87 0.65 0.61 0.74 0.95 1.01 0.86 0.73 0.65 0.56 0.51 0.53 0.57 0.55 0.46 0.42 0.41 0.36 0.32 0.27 0.24 0.27 0.29 0.28 0.28 0.31 0.36 0.37 0.38"}, "peaks_in_eV_(and_Mb)": {"r²SCAN, whole hole": "533.7 (0.98), 536.4 (1.06), 540.1 (0.59)", "r²SCAN, half a hole": "533.6 (1.02), 536.4 (1.23), 539.9 (0.78)", "LAK, whole hole": "533.7 (0.93), 536.3 (1.02), 540.1 (0.57)"}, "edge_eV": {"r²SCAN, whole hole": 531.46, "r²SCAN, half a hole": 531.2, "LAK, whole hole": 531.42}, "mean_energy_eV": {"r²SCAN, whole hole": 538.17, "r²SCAN, half a hole": 538.35, "LAK, whole hole": 538.15}}, "absorption_with_the_defect": {"cross-section_in_Mb_at_every_0.5_eV_from_528_eV": {"r²SCAN, whole hole": "0.00 0.00 0.00 0.00 0.00 0.00 0.00 0.00 0.02 0.06 0.13 0.23 0.38 0.61 0.82 1.12 1.37 1.32 1.05 0.93 1.13 1.11 0.85 0.74 0.74 0.67 0.59 0.54 0.49 0.44 0.38 0.35 0.35 0.39 0.43 0.41 0.37 0.40 0.43 0.42 0.41", "r²SCAN, half a hole": "0.00 0.00 0.00 0.00 0.00 0.00 0.00 0.01 0.03 0.07 0.12 0.17 0.26 0.34 0.42 0.64 0.87 1.01 1.04 1.13 1.41 1.38 1.16 1.09 1.05 0.94 0.84 0.76 0.69 0.59 0.49 0.45 0.47 0.51 0.49 0.43 0.42 0.45 0.47 0.49 0.49", "LAK, whole hole": "0.00 0.00 0.00 0.00 0.00 0.00 0.00 0.00 0.02 0.07 0.15 0.26 0.43 0.68 0.87 1.09 1.31 1.27 1.01 0.88 1.05 1.08 0.83 0.71 0.71 0.67 0.57 0.52 0.49 0.44 0.38 0.34 0.34 0.37 0.43 0.42 0.37 0.38 0.42 0.41 0.40"}, "peaks_in_eV_(and_Mb)": {"r²SCAN, whole hole": "536.1 (1.39), 538.2 (1.18), 545.0 (0.43)", "r²SCAN, half a hole": "538.2 (1.45), 544.6 (0.51)", "LAK, whole hole": "536.1 (1.33), 538.3 (1.12), 545.2 (0.44)"}, "edge_eV": {"r²SCAN, whole hole": 533.6, "r²SCAN, half a hole": 533.95, "LAK, whole hole": 533.48}, "mean_energy_eV": {"r²SCAN, whole hole": 539.38, "r²SCAN, half a hole": 540.06, "LAK, whole hole": 539.33}}, "change_from_the_perfect_film_eV": {"edge": {"r²SCAN, whole hole": 2.14, "r²SCAN, half a hole": 2.74, "LAK, whole hole": 2.06}, "mean energy": {"r²SCAN, whole hole": 1.21, "r²SCAN, half a hole": 1.71, "LAK, whole hole": 1.18}}, "run_times": ["r²SCAN ground state, with core levels and field gradients, in VASP, 2 runs (162 to 163 atoms): 508 to 1,083 s each on 16 vCPUs (AMD EPYC, Intel Xeon).", "r²SCAN single point with a core hole, and its absorption at that density, in VASP, 2 runs (162 to 163 atoms): 1,817 to 2,331 s each on 16 vCPUs (AMD EPYC).", "r²SCAN single point with half a core hole, and its absorption at that density, in VASP, 2 runs (162 to 163 atoms): 1,610 to 1,847 s each on 16 vCPUs (AMD EPYC, Intel Xeon).", "LAK single point with a core hole, and its absorption at that density, in VASP, 2 runs (162 to 163 atoms): 2,226 to 2,588 s each on 16 vCPUs (AMD EPYC).", "LAK ground state, with core levels and field gradients, in VASP, 2 runs (162 to 163 atoms): 742 to 743 s each on 16 vCPUs (AMD EPYC)."]}